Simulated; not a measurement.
{"formula": "PbBOF3", "space_group": "P2_1/c", "property": "refractive index and optical absorption", "method": {"name": "r²SCAN+rVV10 by independent particles, moved to HSE06's gap, without excitons, local fields, phonons or spin–orbit coupling", "program": "dft", "known_error": "In our tests on 54 crystals with direct gaps over 1.2 eV, it missed the refractive index measured below the gap by 3% on average, while Abbe numbers were about a quarter too high, and absorption near the edge was often only half the measured."}, "notes": ["If p, d or f levels of Pb form a band edge, spin–orbit coupling mixes them, which can brighten a weak or forbidden transition, though not one that parity forbids, and can shrink the spread between polarisations.", "The onsets share the error of HSE06's gap. In our tests on ten halides of Tl or Pb, HSE06 without spin–orbit coupling missed the measured gap by 0.3 eV on average, either way.", "In our tests on five halides of Tl or Pb, HSE06's gap with the coupling was 0.4 to 1.0 eV narrower than the measured one.", "The remaining notes are on the crystal's structure and ground state.", "The gap of a halide in r²SCAN+rVV10 is typically 25 to 35% too narrow, by our tests.", "With spin–orbit coupling a gap in r²SCAN+rVV10 is usually too narrow, so it needn't be nearer the real one than the gap without."], "caution": "Some of these results are doubtful; see the notes after them.", "structure": {"cell": {"a": 4.435, "b": 14.472, "c": 4.359, "beta": 91.77}, "sites": [["Pb", "4e", 0.2063, 0.0913, 0.2546], ["B", "4e", 0.2902, 0.708, 0.6833], ["O", "4e", 0.2045, 0.7151, 0.3661], ["F", "4e", 0.1688, 0.6222, 0.791], ["F", "4e", 0.2497, 0.5034, 0.2719], ["F", "4e", 0.3856, 0.1947, 0.7809]], "relaxed_in": "r²SCAN+rVV10", "starting_structure": "a guess, made by putting other elements into another crystal's structure, and relaxing or resizing it with learned potentials"}, "values": {"refractive_index_at_long_wavelengths": 1.76, "electronic_permittivity": 3.09, "refractive_index_at_589_nm": 1.78, "refractive_index_at_589_nm_by_polarisation": {"at 7° from c": 1.77, "along b": 1.78, "nearly perpendicular to the bc plane": 1.79}, "birefringence_at_long_wavelengths": 0.019, "birefringence_at_589_nm": 0.021, "abbe_number": 50, "onset_of_direct_absorption_at_1_per_μm_eV": 6.77, "onset_above_band_gap_eV": 0.43, "onset_of_direct_absorption_at_10_per_μm_eV": 6.95, "direct_absorption_at_589_nm_per_μm": 0, "efficiency_of_an_ideal_solar_cell_0.5_μm_thick_by_direct_absorption_percent": 0.0}, "ground_state": {"method": "r²SCAN+rVV10", "program": "dft", "energy_above_hull_meV_per_atom": 0, "magnetic_order": "none"}, "notes_on_the_results": {"notes": ["Every transition is moved up by 1.03 eV, which makes the least direct gap 6.67 eV, as in HSE06. The band gap in HSE06 is 6.34 eV, and without phonons nothing is absorbed between the two.", "The transition across r²SCAN+rVV10's least direct gap, at Γ, is weak: its Kane energy 2|p|²/m is 0.06 eV, as a mean over polarisations. The first transition at that point whose mean Kane energy is 1 eV or more lies 0.11 eV higher.", "Some polarisation reaches 1 per μm at 6.75 eV, and at 7.05 eV all of them do, a spread of 0.30 eV. The first polarisation lies along b and the last at 38° from c, 90° apart.", "Up to 14 eV, the mean ε₂, smoothed by 0.1 eV, has peaks of 4.4 at 7.3 eV, 6.7 at 8.8 eV and 2.5 at 10.6 eV.", "Spin–orbit coupling, which is left out, narrows the least direct gap by 0.57 eV, and may move the onsets by as much."]}, "run_times": {"this_property": ["HSE06 single point with band energies (24 atoms, 18 k-points, bands at 9 k-points): 39 s on 16 vCPUs (Intel Xeon).", "r²SCAN+rVV10 single point with independent-particle optics (24 atoms, 80 k-points, 40-point k-mesh for the optics, 157 bands, k·p interpolation between the k-points): 2.3 min on 16 vCPUs (Intel Xeon).", "r²SCAN+rVV10 single point with independent-particle optics (24 atoms, 80 k-points, 1 k-point for the optics, 46 empty bands): 22 s on 16 vCPUs (Intel Xeon).", "Together these used 53 vCPU-minutes."]}}